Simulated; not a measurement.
{"formula": "Na2Cu4S3", "space_group": "C2/m", "property": "orbital make-up of the electronic states", "method": {"name": "r²SCAN, with Löwdin's projections of the states", "program": "our DFT code", "known_error": "In our tests on 61 crystals, our DFT code and VASP agreed within 0.05 eV on a centre and 1 point on a share nine times in ten, but another choice of orbitals often changes a share by 10 to 60% of itself, and typically moves a centre by 0.1 eV, or by 0.3 for an early metal's d and 0.7 for a metal's p."}, "notes": ["Our DFT code projects the states on free atoms' orbitals, made orthogonal by Löwdin's method, and our own script averages over energy, so counts and shares are approximate.", "A shell's centre is the mean energy of the middle 80% of its filled states, over all its element's atoms, and its marks are the means around their 10% and 90% points. Its count includes its share of the bonds, so a formally empty shell has one too.", "Energies are from the valence-band top, and states are counted down to −12 eV, or −17 for S 3p. A shell may have gaps between its marks, so its centre is a mean and needn't be a level. Weight in a distant band can pull a mark far out, and the centre too.", "The shares of the highest filled and the lowest empty state are means over any states that are degenerate with them. Those within 0.3 eV can differ, since a flatter band nearby can outweigh that state.", "The remaining notes are on the crystal's structure and ground state.", "r²SCAN puts Cu's and Ag's filled d levels too high, so such a compound's gap is typically 0.6 to 1.1 eV too narrow, and can close."], "caution": "Some of these results are doubtful; see the notes after them.", "values": {"filled_shells": {"Cu 3d": {"electrons_per_atom": 9.8, "centre_eV": -2.9, "lower_mark_eV": -4.7, "upper_mark_eV": -1.6}, "S 3p": {"electrons_per_atom": 5.1, "centre_eV": -4.27, "lower_mark_eV": -6.6, "upper_mark_eV": -1.2}}, "shares_within_0.3_eV_of_the_valence_band_top_percent": {"S 3p": 51, "Cu 3d": 46, "the rest": 4}, "shares_within_0.3_eV_of_the_conduction_band_bottom_percent": {"S 3p": 33, "Cu 3d": 17, "the rest": 51}, "shares_of_the_highest_filled_state_percent": {"S 3p": 56, "Cu 3d": 43, "the rest": 1}, "shares_of_the_lowest_empty_state_percent": {"S 3p": 26, "Cu 3d": 19, "the rest": 55}}, "structure": {"cell": {"a": 15.959, "b": 3.798, "c": 10.198, "beta": 107.92}, "sites": [["Na", "4i", 0.1688, 0, 0.3423], ["Na", "4i", 0.3122, 0, 0.1573], ["Cu", "4i", 0.0896, 0, 0.0079], ["Cu", "4i", 0.0863, 0, 0.5869], ["Cu", "4i", 0.475, 0, 0.8676], ["Cu", "4i", 0.4843, 0, 0.6178], ["S", "4i", 0.0282, 0, 0.7722], ["S", "4i", 0.3355, 0, 0.8859], ["S", "4i", 0.3509, 0, 0.4554]], "relaxed_in": "r²SCAN", "starting_structure": "a measured one from the Crystallography Open Database"}, "ground_state": {"method": "r²SCAN", "program": "our DFT code", "energy_above_hull_meV_per_atom": 19, "magnetic_order": "none"}, "notes_on_the_results": {"notes": ["The rest of the states lies in shells that aren't named, such as most elements' outer s, or in no orbital, as between the atoms. At the conduction-band bottom it is so large that the named shells are a poor description. Most metals' empty p shells aren't projected on, so their neighbours' counts and shares take in part of that weight."]}, "run_times": {"this_property": ["Our DFT code, r²SCAN single point with density of states (18 atoms, 192 k-points, 1,350-point k-mesh for the density of states): 87 s on 16 vCPUs (AMD EPYC)."]}}